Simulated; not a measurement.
{"formula": "TaV2Se4S2", "space_group": "P3m1", "property": "relaxed structure and formation energy", "method": {"name": "r²SCAN+rVV10", "program": "dft", "known_error": "On layered crystals in our tests, it missed measured formation enthalpies by 0.08 eV per atom and volumes by 1.9% on average. Its competing phases and elements may have used one too. Put on one zero, their energies agreed within 0.13 meV per atom in nine of ten, but about one magnetic run in fifty ended in another state."}, "notes": ["The values with spin–orbit coupling rest on a further run, with no atom moved and the spins started along c. All the others leave it out.", "The hull is built from a list of measured and predicted phases of these elements, in the same method. Most of those were relaxed by a learned potential and then loosely by DFT, which in a few left the potential's cell as it was.", "In our tests the cohesive energies of 22 transition metals missed by 0.4 eV per atom on average, and a compound carries its elements' errors in proportion.", "The states at the Fermi level are averaged over about 0.1 eV.", "A label such as V1 counts that element's sites, in the structure's order.", "The formation energy is relative to bcc Ta, bcc V, trigonal Se and orthorhombic S₈.", "Our list of phases has no other structure of this formula, so none was compared.", "Without a U, r²SCAN+rVV10 can turn an insulating sulfide or selenide with moments into a metal, as r²SCAN did GaV₄S₈ in our tests, though most such metals had no gap in HSE06 either.", "r²SCAN+rVV10 can give a metal moments that are too large, or that the real one lacks, and can choose the wrong order."], "caution": "Some of these results are doubtful; see the notes after them.", "values": {"formation_energy_eV_per_atom": -0.962, "energy_above_hull_meV_per_atom": 34, "cohesive_energy_eV_per_atom": 4.87, "band_gap_eV": 0.0, "states_at_fermi_level_per_eV_per_atom": 0.23, "unenhanced_sommerfeld_coefficient_mJ_per_K2_per_mol_of_atoms": 0.54, "density_g_per_cm3": 5.88, "volume_Å3_per_atom": 20.82, "magnetic_order": "ferrimagnetic", "kind_of_order_is_decided_in_this_method": false, "net_moment_μB_per_formula_unit": 0.7, "formation_energy_with_spin_orbit_eV_per_atom": -0.96, "band_gap_with_spin_orbit_eV": 0.0, "states_at_fermi_level_with_spin_orbit_per_eV_per_atom": 0.25, "dimensions_of_bonding": 2, "is_polar": true, "nearest_neighbours_Å": {"Ta–S": 2.47, "V–Se": 2.49}, "neighbours": {"Ta": "6 S at 2.47 Å and 6 Ta at 3.33 Å [TaS₆ trigonal prism]", "V1 and V2": "6 Se at 2.49 Å and 6 V at 3.33 Å [VSe₆ trigonal prism]", "Se1, Se2, Se3 and Se4": "3 V at 2.49 Å", "S1 and S2": "3 Ta at 2.47 Å"}, "lowest_mixture_of_other_formulas": [{"formula": "TaSe3", "space_group": "P2_1/m", "share_of_atoms": 0.444, "formation_energy_eV_per_atom": -0.762, "structure_is_from": "the Materials Project"}, {"formula": "V3S4", "space_group": "C2/m", "share_of_atoms": 0.389, "formation_energy_eV_per_atom": -1.323, "structure_is_from": "the Materials Project"}, {"formula": "V5Se8", "space_group": "C2/m", "share_of_atoms": 0.124, "formation_energy_eV_per_atom": -0.987, "structure_is_from": "the Materials Project"}, {"formula": "V2Se9", "space_group": "C2/c", "share_of_atoms": 0.042, "formation_energy_eV_per_atom": -0.471, "structure_is_from": "the Materials Project"}], "energy_above_that_mixture_meV_per_atom": 34}, "structure": {"cell": {"a": 3.33, "c": 19.511}, "sites": [["Ta", "1a", 0, 0, 0], ["V", "1a", 0, 0, 0.3485], ["V", "1b", "1/3", "2/3", 0.6772], ["Se", "1a", 0, 0, 0.596], ["Se", "1a", 0, 0, 0.7582], ["Se", "1b", "1/3", "2/3", 0.2674], ["Se", "1b", "1/3", "2/3", 0.4296], ["S", "1b", "1/3", "2/3", 0.0797], ["S", "1b", "1/3", "2/3", 0.9202]], "relaxed_in": "r²SCAN+rVV10", "before_relaxation": {"source": "a calculated one from the Alexandria database", "space_group": "P3m1", "cell": {"a": 3.342, "c": 21.012}, "sites": [["Ta", "1a", 0, 0, 0], ["V", "1a", 0, 0, 0.3472], ["V", "1b", "1/3", "2/3", 0.6759], ["Se", "1a", 0, 0, 0.5997], ["Se", "1a", 0, 0, 0.7521], ["Se", "1b", "1/3", "2/3", 0.2709], ["Se", "1b", "1/3", "2/3", 0.4233], ["S", "1b", "1/3", "2/3", 0.0744], ["S", "1b", "1/3", "2/3", 0.9256]]}}, "notes_on_the_results": {"notes": ["DFT reaches this structure both by itself and after a learned potential has taken the relaxation's first steps. No distortion of lower symmetry was looked for, except any that an order of spins or orbitals brings, so the crystal may be unstable against one.", "Through its 6 S, Ta shares edges with 6 Ta. Through its 6 Se, each V shares edges with 6 V.", "The strongest bonds, judged by their lengths, form layers, and the shortest contact between those is Se–S at 3.66 Å.", "The magnetic order is undecided, since the lowest states are too close to rank with confidence.", "Its electrons could fill whole bands, but these overlap the next by at least 1.01 eV."]}, "run_times": {"relaxation_and_ground_state": ["The learned potential PET-OMat, first guess at the structure, which DFT may not use (9 atoms): 12 s on 4 vCPUs (AMD EPYC).", "r²SCAN+rVV10 single point, 3 runs (9 atoms): from 13 s (49 k-points, spin-polarised) to 21 s (98 k-points, spin-polarised) on 4 vCPUs (AMD EPYC), summing to 53 s.", "r²SCAN+rVV10 single point, 17 runs (spin-polarised, light settings): from 10 s (9 atoms, 288 k-points) to 4.2 min (36 atoms, 144 k-points) on 16 vCPUs (AMD EPYC), summing to 22 min.", "r²SCAN+rVV10 relaxation, 9 runs (spin-polarised): from 12 s (9 atoms, 144 k-points, 2 steps) to 44 s (18 atoms, 225 k-points, 4 steps) on 16 vCPUs (AMD EPYC), summing to 3.6 min.", "r²SCAN+rVV10 single point (18 atoms, 144 k-points, spin-polarised, light settings): 2.7 min on 16 vCPUs (AMD EPYC).", "r²SCAN+rVV10 single point with band energies (9 atoms, 450 k-points, bands at 172 k-points, spin-polarised): 46 s on 16 vCPUs (AMD EPYC).", "r²SCAN+rVV10 single point with density of states (9 atoms, 144 k-points, 1,152-point k-mesh for the density of states, spin-polarised): 19 s on 16 vCPUs (AMD EPYC).", "r²SCAN+rVV10+SOC single point with density of states (9 atoms, 144 k-points, 1,152-point k-mesh for the density of states): 3.7 min on 16 vCPUs (AMD EPYC).", "Together these used 8.9 vCPU-hours."]}}